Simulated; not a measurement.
{"formula": "BaAgAs", "space_group": "P-6m2", "property": "Bader charges", "method": {"name": "r²SCAN+rVV10, with Bader's analysis of the density", "program": "our DFT code", "known_error": "In our tests on over 100 crystals, our DFT code's and VASP's mean charges of an element differed by 0.01 e in the median, and by about 0.3 e at most, in perchlorates, where our DFT code's match a calculation with all the electrons."}, "notes": ["A Bader charge is not an oxidation state: in a salt it's usually smaller, and in an alloy it also counts how the atoms share the space.", "Our own script averages the atoms' charges, and gives any maximum of the density on a bond between two like atoms of a non-metal or metalloid to those atoms."], "caution": "The crystal's structure or ground state is in some doubt; see the notes after the results.", "values": {"mean_charges_e": {"Ba": 1.33, "Ag": -0.21, "As": -1.12}, "mean_basin_volumes_Å3": {"Ba": 26.9, "Ag": 24.2, "As": 30.9}}, "structure": {"cell": {"a": 4.594, "c": 13.46}, "sites": [["Ba", "1a", 0, 0, 0], ["Ba", "2g", 0, 0, 0.3342], ["Ag", "1d", "1/3", "2/3", 0.5], ["Ag", "2i", "2/3", "1/3", 0.1669], ["As", "1f", "2/3", "1/3", 0.5], ["As", "2h", "1/3", "2/3", 0.1696]], "relaxed_in": "r²SCAN+rVV10", "starting_structure": "a calculated one from the Alexandria database"}, "ground_state": {"method": "r²SCAN+rVV10", "program": "our DFT code", "energy_above_hull_meV_per_atom": 9, "magnetic_order": "none"}, "notes_on_the_results": {"notes": ["The remaining notes are on the crystal's structure and ground state.", "The crystal lies 9 meV per atom above another structure of this formula, a measured one (COD 7209304) in space group P6_3/mmc.", "In r²SCAN+rVV10, a gap as narrow as this crystal's is often half the real one, or less."]}, "run_times": {"this_property": ["Our DFT code, r²SCAN+rVV10 single point with Bader charges (9 atoms, 192 k-points): 26 s on 4 vCPUs (AMD EPYC)."]}}